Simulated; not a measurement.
{"formula": "Rh3Te4", "space_group": "C2/m", "property": "surface energy and work function", "of": {"face": "(0 0 1)", "terminations": ["half a plane of Rh, with Te at 1.03 Å beneath it as cut", "half a plane of Rh, with Te at 1.57 Å beneath it as cut"]}, "method": {"name": "r²SCAN on a slab", "program": "dft", "known_error": "In our r²SCAN tests, work functions were 0.2 eV too low on average and up to 0.7 (37 faces of 16 crystals), and five elements' mean surface energies within 21% of measurement; compounds' are untested."}, "notes": ["The surface stress is rough: in our test on one face of a metal, it went from 0.8 to 1.9 N/m with the mesh and the thickness.", "The cut leaves half of one plane on each side, and a face that ends in a whole plane can have very different values.", "The cut breaks 15.4 Rh–Te (2.61 to 2.78 Å) and 1.9 Rh–Rh (3.03 Å) bonds per nm², for the two new faces together.", "The slab's two sides differ, so its energy and stress are their means, and any pair of numbers is in the order of the terminations.", "The slab is bare and stoichiometric. A learned potential (PET-OMat) chose its cut and starting positions, from which r²SCAN relaxed it, with its middle held. A reconstruction may have been missed, and no other thickness was tried.", "The values leave out spin–orbit coupling."], "caution": "Some of these results are doubtful; see the notes after them.", "structure": {"cell": {"a": 13.037, "b": 3.973, "c": 6.873, "beta": 119.13}, "sites": [["Rh", "2a", 0, 0, 0], ["Rh", "4i", 0.2648, 0, 0.2817], ["Te", "4i", 0.1217, 0, 0.4532], ["Te", "4i", 0.3661, 0, 0.021]], "relaxed_in": "r²SCAN", "starting_structure": "a calculated one from the Materials Project", "slab": {"atoms": 42, "thickness_A": 18.0, "surface_cell": {"a": 3.97, "b": 13.04, "gamma": 90.0}}}, "values": {"mean_surface_energy_J_per_m2": 0.73, "work_function_eV": [4.67, 4.86], "mean_tensile_surface_stress_averaged_over_directions_N_per_m": 1.3, "outer_atoms_move_out_from_slab_middle_A": [{"Rh": -2.1}, {"Rh": -0.44}]}, "ground_state": {"method": "r²SCAN", "program": "dft", "energy_above_hull_meV_per_atom": 0, "magnetic_order": "none"}, "notes_on_the_results": {"notes": ["Relaxing forms new Rh–Te bonds of 2.76 Å in place of severed ones.", "It moves Rh atoms by up to 2.1 Å, so the values are of a face that has rearranged, and may no longer end as it was cut.", "Another cut of this face gives 0.75 J/m², as the mean of its two sides."]}, "run_times": {"this_property": ["The learned potential PET-OMat, first guess at the structure, which DFT may not use (7 atoms): 9 s on 4 vCPUs (AMD EPYC).", "The learned potential PET-OMat, screening and relaxations of candidate slabs, 3 runs (at most 112 atoms): from 43 s (1 face) to 4.6 min (16 faces) on 16 vCPUs (AMD EPYC), summing to 6.2 min.", "r²SCAN relaxation in a fixed cell, 5 runs (cell with vacuum): from 51 s (21 atoms, 60 k-points, 4 steps) to 2.5 min (42 atoms, 30 k-points, 8 steps) on 16 vCPUs (AMD EPYC), summing to 7.8 min.", "r²SCAN single point, 10 runs: from 26 s (7 atoms, 1,232 k-points) to 97 s (42 atoms, 70 k-points, cell with vacuum) on 16 vCPUs (AMD EPYC), summing to 9.0 min.", "Together these used 6.1 vCPU-hours.", "These runs were for 5 cuts of its faces together."]}}